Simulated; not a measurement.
{"formula": "Ag2OsCl4F2", "space_group": "C2/m", "property": "relaxed structure and formation energy", "method": {"name": "r²SCAN+rVV10", "program": "dft", "known_error": "On layered crystals in our tests, it missed measured formation enthalpies by 0.08 eV per atom and volumes by 1.9% on average. Its competing phases and elements may have used any of our builds. Put on one zero, their energies agreed within 0.13 meV per atom in nine of ten, but about one magnetic run in fifty ended in another state."}, "notes": ["The values with spin–orbit coupling rest on a further run, with no atom moved and the spins started along c. All the others leave it out.", "The hull is built from a list of measured and predicted phases of these elements, in the same method. Most of those were relaxed by a learned potential and then loosely by DFT, which in a few left the potential's cell as it was.", "In our tests the cohesive energies of 22 transition metals missed by 0.4 eV per atom on average, and a compound carries its elements' errors in proportion.", "The formation energy is relative to fcc Ag, hcp Os, Cl₂ molecules and F₂ molecules.", "Our list of phases has no other structure of this formula, so none was compared.", "Its gap is called direct or indirect in the zone of the magnetic cell, which is twice as large as the crystal's primitive cell and folds its bands.", "Without a U, the gap in r²SCAN+rVV10 of a compound with moments on an open d shell can be several times too narrow.", "With spin–orbit coupling a gap in r²SCAN+rVV10 is usually too narrow, so it needn't be nearer the real one than the gap without.", "The magnetic orders were compared without spin–orbit coupling, which is strong on Os, and can change which is lowest.", "r²SCAN+rVV10 can choose the wrong magnetic order, or give one to a crystal that really has none."], "values": {"formation_energy_eV_per_atom": -0.953, "energy_above_hull_meV_per_atom": 74, "cohesive_energy_eV_per_atom": 3.39, "band_gap_eV": 1.29, "gap_is_direct": false, "least_direct_gap_eV": 1.4, "density_g_per_cm3": 4.77, "volume_Å3_per_atom": 22.65, "magnetic_order": "antiferromagnetic", "kind_of_order_is_decided_in_this_method": true, "net_moment_μB_per_formula_unit": 0.0, "formation_energy_with_spin_orbit_eV_per_atom": -0.952, "band_gap_with_spin_orbit_eV": 1.06, "dimensions_of_bonding": 2, "is_polar": false, "nearest_neighbours_Å": {"Os–F": 1.9, "Os–Cl": 2.33, "Ag–Cl": 2.43}, "neighbours": {"Ag": "2 Cl at 2.43 Å, 1 F at 2.44 Å and 1 Ag at 2.77 Å [AgCl₂F, with angles of 87 and 157°]", "Os": "2 F at 1.90 Å (180° apart) and 4 Cl at 2.33 Å [OsF₂Cl₄ octahedron, angles 87 to 93°]", "Cl": "1 Os at 2.33 Å and 1 Ag at 2.43 Å (Os–Cl–Ag 124°)", "F": "1 Os at 1.90 Å and 1 Ag at 2.44 Å (Os–F–Ag 123°)"}, "shortest_distances_of_other_pairs_Å": {"Ag–Os": 3.83}, "lowest_mixture_of_other_formulas": [{"formula": "OsCl2F2", "space_group": "Cmmm", "share_of_atoms": 0.556, "formation_energy_eV_per_atom": -1.309, "structure_is_from": "Alexandria"}, {"formula": "AgCl", "space_group": "Fm-3m", "share_of_atoms": 0.444, "formation_energy_eV_per_atom": -0.673, "structure_is_from": "the Materials Project"}], "energy_above_that_mixture_meV_per_atom": 74}, "structure": {"cell": {"a": 9.86, "b": 7.952, "c": 5.247, "beta": 97.7}, "sites": [["Ag", "4i", 0.3708, 0, 0.8581], ["Os", "2a", 0, 0, 0], ["Cl", "8j", 0.1357, 0.2012, 0.2361], ["F", "4i", 0.1228, 0, 0.7497]], "relaxed_in": "r²SCAN+rVV10", "before_relaxation": {"source": "a calculated one from the Alexandria database", "space_group": "C2/m", "cell": {"a": 10.4, "b": 7.992, "c": 5.92, "beta": 100.04}, "sites": [["Ag", "4i", 0.3779, 0, 0.8487], ["Os", "2a", 0, 0, 0], ["Cl", "8j", 0.1234, 0.201, 0.2343], ["F", "4i", 0.1285, 0, 0.8008]]}}, "notes_on_the_results": {"notes": ["DFT reaches this structure both by itself and after a learned potential has taken the relaxation's first steps. No distortion of lower symmetry was looked for, except any that an order of spins or orbitals brings, so the crystal may be unstable against one.", "Through its 2 Cl and 1 F, Ag shares corners with 3 Os. Through its 4 Cl and 2 F, Os shares corners with 6 Ag.", "The strongest bonds, judged by their lengths, form layers, and the shortest contact between those is Cl–F at 3.15 Å."]}, "run_times": {"relaxation_and_ground_state": ["The learned potential PET-MAD, first guess at the structure, which DFT may not use (9 atoms): 10 s on 4 vCPUs (Intel Xeon).", "r²SCAN+rVV10 single point, 7 runs (9 atoms): from 9 s (48 k-points, spin-polarised) to 15 s (48 k-points, light settings) on 4 vCPUs (Intel Xeon), summing to 75 s.", "r²SCAN+rVV10 single point, 12 runs (spin-polarised, light settings): from 7 s (18 atoms, 3×3×3 k-mesh) to 22 s (18 atoms, 72 k-points) on 16 vCPUs (Intel Xeon), summing to 2.6 min.", "r²SCAN+rVV10 relaxation, 6 runs (spin-polarised): from 7 s (9 atoms, 30 k-points, 2 steps) to 35 s (18 atoms, 108 k-points, 4 steps) on 16 vCPUs, summing to 88 s.", "r²SCAN+rVV10 single point with band energies, 4 runs (18 atoms, spin-polarised): from 10 s (16 k-points, bands at 11 k-points) to 60 s (108 k-points, bands at 77 k-points) on 16 vCPUs (Intel Xeon), summing to 2.4 min.", "r²SCAN+rVV10+SOC single point with band energies, 2 runs (18 atoms, 16 k-points): 31 s (bands at 11 k-points) and 50 s (with a search for the band edges over many further k-points) on 16 vCPUs (Intel Xeon).", "Together these used 2.2 vCPU-hours."]}}